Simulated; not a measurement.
{"formula": "Y5BiSe5", "space_group": "C2/m", "property": "plasma frequency and Fermi velocity", "method": {"name": "r²SCAN+rVV10", "program": "The DFT code and BoltzTraP2 26.3.1", "known_error": "In our tests on 28 metals, its plasma frequencies missed the measured ones by 13% in the median and were mostly too high, most of all in the magnets Fe and FeSn, at 1.7 and 2.6 times the measured."}, "notes": ["BoltzTraP2 interpolated the bands from 224 irreducible k-points. The sums over the Fermi surface are at 300 K, without spin–orbit coupling. The plasma frequency is Drude's, unscreened. All electrons are taken to have one mean free path λ, which isn't calculated. Correlations that make electrons heavier are left out."], "values": {"plasma_frequency_eV": 3.47, "rms_fermi_velocity_1e5_m_per_s": 6.44, "resistivity_times_mean_free_path_1e-16_ohm_m2": 27.2, "lowest_plasma_frequency_eV": 2.99, "highest_plasma_frequency_eV": 3.83, "resistivity_times_mean_free_path_along_best_axis_1e-16_ohm_m2": 22.8, "resistivity_times_mean_free_path_along_worst_axis_1e-16_ohm_m2": 33.5}, "structure": {"cell": {"a": 12.967, "b": 5.857, "c": 8.262, "beta": 108.21}, "sites": [["Y", "2a", 0, 0, 0], ["Y", "4i", 0.3302, 0, 0.6531], ["Y", "4i", 0.3326, 0, 0.181], ["Bi", "2b", 0, 0.5, 0], ["Se", "2d", 0, 0.5, 0.5], ["Se", "4i", 0.1627, 0, 0.3352], ["Se", "4i", 0.1711, 0, 0.8384]], "relaxed_in": "r²SCAN+rVV10", "starting_structure": "a calculated one from the Alexandria database"}, "ground_state": {"method": "r²SCAN+rVV10", "program": "dft", "energy_above_hull_meV_per_atom": 53, "magnetic_order": "none"}, "notes_on_the_results": {"notes": ["The plasma frequency is 3.83 eV along b, 3.53 at 18° from [101] and 2.99 at 8° from [10−1], with a root mean square of 3.47. On their own k-mesh, these sums have 0.30 states per eV and atom at the Fermi level.", "The resistivity times λ is 22.8 × 10⁻¹⁶ Ω m² along b, 27.3 at 14° from [101] and 33.5 at 12° from [10−1], with a harmonic mean of 27.2."]}, "run_times": {"this_property": ["r²SCAN+rVV10 single point with band energies, 3 runs (11 atoms, 180 k-points): from 13 s (bands at 72 k-points) to 25 s (bands at 320 k-points) on 16 vCPUs (AMD EPYC), summing to 59 s.", "BoltzTraP2, band interpolation and Boltzmann transport, 2 runs (11 atoms): 4 s (4 bands, 72 irreducible k-points) and 5 s (5 bands, 224 irreducible k-points) on 4 vCPUs (AMD EPYC).", "Together these used 16 vCPU-minutes."]}}